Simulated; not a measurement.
{"formula": "MnIr3", "space_group": "Pmmn", "property": "magnetic moments under pressure", "method": {"name": "r²SCAN, from cells of slightly less and more volume with the shape and atoms relaxed, at 0 K", "program": "dft", "known_error": "In our tests of r²SCAN on three strongly magnetic metals, the net moment's fall with pressure was within 12% of the measured one in two of them, but three times too small in YFe₂, and in 29 crystals whose d ln m/d ln V was 1 or more, another meta-GGA found no magnetic order in half, and typically differed by a factor of two in the rest."}, "notes": ["The values leave out spin–orbit coupling.", "The remaining notes are on the crystal's structure and ground state.", "r²SCAN can give a metal moments that are too large, or that the real one lacks, and can choose the wrong order."], "caution": "The crystal's structure or ground state is in some doubt; see the notes after the results.", "structure": {"origin_choice": 2, "cell": {"a": 4.351, "b": 5.449, "c": 4.696}, "sites": [["Mn", "2a", 0.25, 0.25, 0.1649], ["Ir", "2b", 0.25, 0.75, 0.1635], ["Ir", "4e", 0.25, 0.5011, 0.6679]], "relaxed_in": "r²SCAN", "starting_structure": "a calculated one from the Alexandria database"}, "values": {"log_moment_slope_with_log_volume": 1.22, "hydrostatic_bulk_modulus_GPa": 278}, "ground_state": {"method": "r²SCAN", "program": "dft", "energy_above_hull_meV_per_atom": 58, "magnetic_order": "antiferromagnetic"}, "notes_on_the_results": {"notes": ["With 2% less and more volume (steps of 0.02 in ln V), and the shape and atoms relaxed, in the same magnetic order, the pressure changes by +5.82 and −5.29 GPa, which is a bulk modulus of 278 GPa. Each 1% of volume changes a by 0.34%, b by 0.36% and c by 0.31%.", "The integral of the spin density's size, which is 1.06 μB per atom, changes by −2.53% when squeezed and by +2.33% when stretched, so d ln m/d ln V is 1.22.", "The remaining notes are on the crystal's structure and ground state.", "Another structure of this formula, one built by analogy with a form of FeIr₃, in space group I4/mmm, lies 42 meV per atom below the crystal."]}, "run_times": {"this_property": ["r²SCAN relaxation in a fixed cell, 6 runs (16 atoms, 392 k-points, spin-polarised): from 22 s (1 step) to 57 s (3 steps) on 16 vCPUs, summing to 3.9 min."]}}